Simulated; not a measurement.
{"formula": "Y2Ni2Al", "space_group": "C2/c", "property": "Bader charges", "method": {"name": "r²SCAN, with Bader's analysis of the density", "program": "our DFT code", "known_error": "In our tests on over 100 crystals, our DFT code's and VASP's mean charges of an element differed by 0.01 e in the median, and by about 0.3 e at most, in perchlorates, where our DFT code's match a calculation with all the electrons."}, "notes": ["A Bader charge is not an oxidation state: in a salt it's usually smaller, and in an alloy it also counts how the atoms share the space.", "Our own script averages the atoms' charges, and gives any maximum of the density on a bond between two like atoms of a non-metal or metalloid to those atoms.", "Electrons between the atoms, as in an electride, count as an atom's unless the density has a maximum there."], "structure": {"cell": {"a": 9.321, "b": 5.385, "c": 7.684, "beta": 103.99}, "sites": [["Y", "8f", 0.1484, 0.1488, 0.148], ["Ni", "8f", 0.1351, 0.361, 0.5014], ["Al", "4e", 0, 0.6388, 0.25]], "relaxed_in": "r²SCAN", "starting_structure": "a calculated one from the Alexandria database"}, "values": {"mean_charges_e": {"Y": 1.51, "Ni": -1.66, "Al": 0.29}, "mean_basin_volumes_Å3": {"Y": 16.2, "Ni": 22.0, "Al": 17.0}}, "ground_state": {"method": "r²SCAN", "program": "our DFT code", "energy_above_hull_meV_per_atom": 0, "magnetic_order": "none"}, "run_times": {"this_property": ["Our DFT code, r²SCAN single point with Bader charges (10 atoms, 486 k-points): 16 s on 16 vCPUs (AMD EPYC)."]}}